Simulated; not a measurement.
{"formula": "BaFeO3", "space_group": "P6_3/mmc", "property": "surface energy and work function", "of": {"face": "(1 0 -1 1)", "terminations": ["Ba2O5, with O at 0.16 Å beneath it as cut", "BaO, with Fe at 0.34 Å beneath it as cut"]}, "method": {"name": "r²SCAN on a slab", "program": "dft", "known_error": "In our r²SCAN tests on four faces of Fe and Ni, work functions were 0.25 to 1.0 eV too low, and Fe's mean surface energy matched measurement; other magnets' are untested."}, "notes": ["The slab was started in the crystal's magnetic order, and no other was tried at the face.", "The surface stress is rough: in our test on one face of a metal, it went from 0.8 to 1.9 N/m with the mesh and the thickness.", "The moments are sizes, for each element's outermost atoms, however deep those lie. Each is within a sphere whose radius is about 0.4 of its atom's shortest bond, so a change in that bond at the face changes the value by that alone.", "The cut breaks 27.0 Ba–O (2.81 to 2.85 Å) and 6.1 Fe–O (1.86 to 2.03 Å) bonds per nm², for the two new faces together.", "The slab's two sides differ, so its energy and stress are their means, and any pair of numbers is in the order of the terminations.", "The slab's atoms weren't shaken in DFT, so any distortion that orders the orbitals at the face may have been missed. In our tests with a U on six faces whose ions have a choice of orbitals, shaking lowered two surface energies, by 12 and 23%.", "The slab is bare and stoichiometric. A learned potential (PET-OMat) chose its cut and starting positions, from which r²SCAN relaxed it, with its middle held. A reconstruction may have been missed, and no other thickness was tried.", "The remaining notes are on the crystal's structure and ground state.", "Without a U, r²SCAN can turn an insulating oxide or halide with moments into a metal.", "r²SCAN can give a metal moments that are too large, or that the real one lacks, and can choose the wrong order."], "caution": "Some of these results are doubtful; see the notes after them.", "structure": {"cell": {"a": 5.626, "c": 13.661}, "sites": [["Ba", "2b", 0, 0, 0.25], ["Ba", "4f", "1/3", "2/3", 0.0903], ["Fe", "2a", 0, 0, 0], ["Fe", "4f", "1/3", "2/3", 0.6561], ["O", "6h", 0.5218, 0.0436, 0.25], ["O", "12k", 0.1724, 0.3448, 0.5834]], "relaxed_in": "r²SCAN", "starting_structure": "a calculated one from the Materials Project", "slab": {"atoms": 90, "thickness_A": 13.8, "surface_cell": {"a": 5.63, "b": 14.77, "gamma": 79.0}}}, "values": {"mean_surface_energy_J_per_m2": 0.98, "work_function_eV": [4.31, 2.92], "mean_tensile_surface_stress_averaged_over_directions_N_per_m": 0.1, "outer_atoms_move_out_from_slab_middle_A": [{"Ba": 0.01, "O": -0.07}, {"Ba": -0.19, "O": -0.07}], "moment_within_spheres_of_topmost_atoms_μB": [{"Fe": 3.0}, {"Fe": 2.37}], "their_moment_within_spheres_in_the_crystal_μB": [{"Fe": 2.17}, {"Fe": 3.65}]}, "ground_state": {"method": "r²SCAN", "program": "dft", "energy_above_hull_meV_per_atom": 23, "magnetic_order": "ferromagnetic"}, "notes_on_the_results": {"notes": ["In r²SCAN+U (U = 2.5 eV on Fe) the crystal is a metal. Here it's relaxed and cut without the U, which our slabs keep only for closed shells, or for magnets with a clear gap. The slab's d or f electrons may still have settled in other orbitals than the crystal's, which isn't checked directly.", "Another cut of this face gives 0.94 J/m², as the mean of its two sides.", "The remaining notes are on the crystal's structure and ground state.", "The crystal lies 23 meV per atom above another structure of this formula, in space group R3m.", "The ground state's Fermi level lies about 0.4 eV above a gap of about 0.6 eV, with 2 electrons between them for every 30 atoms."]}, "run_times": {"this_property": ["The learned potential PET-OMat, first guess at the structure, which DFT may not use (30 atoms): 8 s on 4 vCPUs (AMD EPYC).", "The learned potential PET-OMat, screening and relaxations of candidate slabs, 4 runs: from 75 s (at most 96 atoms, 1 face) to 3.6 min (at most 159 atoms, 8 faces) on 16 vCPUs (Intel Xeon), summing to 8.4 min.", "r²SCAN relaxation in a fixed cell, 5 runs (spin-polarised, cell with vacuum): from 70 s (30 atoms, 49 k-points, 8 steps) to 31 min (90 atoms, 21 k-points, 13 steps) on 16 vCPUs (AMD EPYC), summing to 57 min.", "r²SCAN single point, 9 runs (spin-polarised): from 37 s (30 atoms, 500 k-points) to 14 min (90 atoms, 40 k-points, cell with vacuum) on 16 vCPUs (AMD EPYC), summing to 45 min.", "Together these used 29 vCPU-hours.", "These runs were for 5 cuts of its faces together."]}}